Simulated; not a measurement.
{"formula": "EuMg2Sb2", "space_group": "P-3m1", "property": "lattice thermal conductivity", "of": {"temperature_K": 300}, "method": {"name": "the phonons' Boltzmann equation with three-phonon, four-phonon and isotope scattering but none by spins, and wave-like tunnelling between branches, on forces from r²SCAN+rVV10", "program": "The DFT code, phono3py 4.13 and FourPhonon 1.3, with our own scripts for the force constants", "known_error": "In our test of r²SCAN near 300 K on 44 crystals that are bonded in three dimensions, it lay typically 13% above single crystals' measured values and 50% above polycrystals', and one in ten was off by a factor of 2. None of those was a metal or a magnet, or held hydrogen."}, "notes": ["The conductivity is a mean over directions, for the perfect lattice as it is at 0 K, whether or not that survives to this temperature.", "The force constants were fitted to the forces in 68 randomly displaced supercells, without the long-range forces of Born charges, for which the crystal's gap in r²SCAN+rVV10 is too narrow.", "The forces are those of the antiferromagnetic state that was calculated, at 0 K. Heat that the spins carry is left out, and so is their scattering of phonons. That scattering would lower the lattice's part, above all where the spins are disordered. In our test at 300 K, MnF₂, MnO and MnTe, and NiO and Fe₂O₃ with a U, came out at 0.7 to 1.4 times their measured conductivities, but Cr₂O₃ at 3.4 times.", "The strongest bonds set the cubic forces' share, which says little of a loosely held atom.", "The carriers' medians are weighted by the heat that each mode carries, and that of the free path needn't be the product of the other two. These medians follow whichever modes still carry the heat, so more scattering can raise them.", "Branches are counted from the lowest at each wavevector.", "The phonons' mesh has 2,601 wavevectors, and a listed mode's share of the heat is that of all its equivalent wavevectors together. The modes nearest Γ also stand for the longer waves that the mesh misses, so their shares, and those of the lowest frequencies, depend on the mesh.", "Tunnelling between branches is in the conductivity, and is left out of the shares of the heat and of the medians.", "The grains' walls are taken to scatter every phonon.", "The heat capacity and the diffusivity too are the vibrations' alone.", "Wavevectors q are in the reciprocal axes of the conventional cell.", "The values leave out spin–orbit coupling.", "The remaining notes are on the crystal's structure and ground state.", "r²SCAN can make the volume of a compound of divalent Eu 5% too small.", "r²SCAN puts europium's filled 4f states too high, so the real gap may be much wider than r²SCAN's.", "With spin–orbit coupling a gap in r²SCAN+rVV10 is usually too narrow, so it needn't be nearer the real one than the gap without.", "r²SCAN+rVV10 can choose the wrong magnetic order, or give one to a crystal that really has none."], "caution": "The crystal's structure or ground state is in some doubt; see the notes after the results.", "structure": {"cell": {"a": 4.684, "c": 7.655}, "sites": [["Eu", "1a", 0, 0, 0], ["Mg", "2d", "1/3", "2/3", 0.3695], ["Sb", "2d", "1/3", "2/3", 0.7487]], "relaxed_in": "r²SCAN+rVV10", "starting_structure": "a measured one from the Crystallography Open Database"}, "values": {"conductivity_W_per_m_K": 6.3, "conductivity_by_axis_W_per_m_K": {"a": 6.2, "b": 6.2, "c": 6.5}, "isotopically_pure_conductivity_W_per_m_K": 6.5, "conductivity_in_100_nm_grains_W_per_m_K": 4.1, "frequency_below_which_heat_is_carried_in_100_nm_grains_cm-1": {"50%": 62, "90%": 99}, "percent_of_heat_by_the_lowest_three_branches_in_100_nm_grains": 64, "lattice_thermal_diffusivity_mm2_per_s": 4.7, "isochoric_heat_capacity_MJ_per_m3_K": 1.36, "heat_carriers": {"median_free_path_nm": 39, "median_speed_km_per_s": 1.7, "median_lifetime_ps": 23, "percent_of_heat_capacity_that_carries_half_the_heat": 3.9}, "frequency_below_which_heat_is_carried_cm-1": {"50%": 54, "90%": 94}, "percent_of_heat_by_frequency_cm-1": {"0 to 20": 13, "20 to 40": 19, "40 to 60": 27, "60 to 80": 20, "80 to 100": 14, "100 to 120": 3, "over 120": 3}, "percent_of_heat_by_branch": {"1": 30, "2": 24, "3": 19, "4": 9, "5": 8, "6": 4, "7 to 15": 6}, "modes_that_carry_the_most_heat": [{"branch": 3, "at": "q = (1/17, 0, 0)", "equivalent_wavevectors": 6, "frequency_cm-1": 20, "speed_km_per_s": 4.1, "lifetime_ps": 79, "percent_of_heat": 2.4}, {"branch": 2, "at": "q = (1/17, 0, 1/9)", "equivalent_wavevectors": 6, "frequency_cm-1": 16, "speed_km_per_s": 2.2, "lifetime_ps": 250, "percent_of_heat": 2.1}, {"branch": 3, "at": "q = (0, 0, 1/9)", "equivalent_wavevectors": 2, "frequency_cm-1": 18, "speed_km_per_s": 3.8, "lifetime_ps": 200, "percent_of_heat": 1.9}, {"branch": 1, "at": "q = (0, 1/17, 1/9)", "equivalent_wavevectors": 6, "frequency_cm-1": 16, "speed_km_per_s": 2.3, "lifetime_ps": 170, "percent_of_heat": 1.5}, {"branch": 1, "at": "q = (1/17, 0, 1/9)", "equivalent_wavevectors": 6, "frequency_cm-1": 15, "speed_km_per_s": 2.1, "lifetime_ps": 180, "percent_of_heat": 1.3}, {"branch": 3, "at": "q = (0, 1/17, 1/9)", "equivalent_wavevectors": 6, "frequency_cm-1": 27, "speed_km_per_s": 3.8, "lifetime_ps": 54, "percent_of_heat": 1.3}, {"branch": 1, "at": "q = (1/17, 0, 0)", "equivalent_wavevectors": 6, "frequency_cm-1": 11, "speed_km_per_s": 2.4, "lifetime_ps": 110, "percent_of_heat": 1.2}, {"branch": 1, "at": "q = (1/17, 1/17, 2/9)", "equivalent_wavevectors": 12, "frequency_cm-1": 28, "speed_km_per_s": 2.0, "lifetime_ps": 110, "percent_of_heat": 1.0}], "heat_capacity_weighted_anharmonic_linewidth_percent_of_frequency": 0.77, "cubic_forces_at_classical_thermal_displacements_percent_of_harmonic": 20, "four_phonon_percent_of_heat_carrying_phonons_scattering": 14, "tunnelling_percent_of_conductivity": 1}, "measured": ["Measured: thermal conductivity 3.7 W/(m K) (polycrystal, 304 K, less the electrons' part)."], "ground_state": {"method": "r²SCAN+rVV10", "program": "dft", "energy_above_hull_meV_per_atom": 0, "magnetic_order": "antiferromagnetic", "kind_of_order_is_decided_in_this_method": false}, "notes_on_the_results": {"notes": ["The conductivity would be 21% higher without four-phonon scattering, and 1% higher in the relaxation-time approximation.", "Our own correction for the longest sound waves, which phono3py's mesh samples poorly, gives 6% of the conductivity.", "By the fitted force constants, the lowest optical mode at Γ is 81 cm⁻¹, moving the atoms mostly perpendicular to c, with 88% of its kinetic energy on Sb and 12% on Mg; and the lowest mode of the waves that double the cell, at A, is 44 cm⁻¹, moving the atoms mostly perpendicular to c, with 54% of its kinetic energy on Eu and 41% on Sb. A mode can be low because its atoms are heavy, so these shares needn't show which atom is held most loosely.", "A separate calculation of its harmonic spectrum, by frozen waves, found no imaginary mode at its own wavevectors.", "The remaining notes are on the crystal's structure and ground state.", "The magnetic order is undecided, since the lowest states are too close to rank with confidence."]}, "run_times": {"this_property": ["Drawing of randomly displaced supercells: 1 s on 4 vCPUs (Intel Xeon).", "r²SCAN+rVV10 single point, 72 runs (spin-polarised): from 38 s (30 atoms, 18 k-points) to 3.3 min (50 atoms, 48 k-points) on 16 vCPUs (AMD EPYC), summing to 1.7 h.", "phono3py and FourPhonon, phonon Boltzmann transport with three-phonon scattering and randomly sampled four-phonon processes, after a fit of force constants to given forces (5 atoms, 2,601 three-phonon q-points): 2.2 min on 16 vCPUs (AMD EPYC).", "Together these used 27 vCPU-hours."]}}